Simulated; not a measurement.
{"formula": "MgSiP2", "space_group": "Pna2_1", "property": "band gap", "method": {"name": "HSE06, without phonons or spin–orbit coupling, but for the values that name the coupling", "program": "dft", "known_error": "In our tests on 150 semiconductors to which it gave 1 to 4 eV, HSE06 missed the measured gap by 0.3 eV on average, and was up to about 1 eV too narrow in ionic ones."}, "notes": ["HSE06's band edges were sought on its k-mesh, at points where the ground state's bands lie at or near their edges, and where its own levels pointed to a narrower gap. So a place that symmetry doesn't fix is usually taken from those bands, and is only rough.", "Coordinates of k are in the reciprocal axes of the conventional cell."], "structure": {"cell": {"a": 6.572, "b": 8.043, "c": 6.348}, "sites": [["Mg", "4a", 0.0886, 0.1206, 0], ["Si", "4a", 0.0696, 0.6261, 0.0039], ["P", "4a", 0.052, 0.6073, 0.3595], ["P", "4a", 0.1026, 0.1456, 0.3999]], "relaxed_in": "r²SCAN", "starting_structure": "a calculated one from the Alexandria database"}, "values": {"band_gap_eV": 2.54, "gap_type": "indirect", "valence_top_at": "Γ", "conduction_bottom_at": "near k = (0.46, 0.01, 0.01)", "least_direct_gap_eV": 2.67, "least_direct_gap_at": "Γ", "band_gap_with_spin_orbit_eV": 2.54}, "measured": ["Measured on MgSiP2 (chalcopyrite, I-42d): band gap 2.03 eV.", "Measured on MgSiP2 (chalcopyrite, I-42d): band gap 2.34 eV (UV-vis-NIR transmittance).", "Measured on MgSiP2 (I-42d): band gap 2.2 eV."], "ground_state": {"method": "r²SCAN", "program": "dft", "energy_above_hull_meV_per_atom": 0, "band_gap_eV": 2.12, "magnetic_order": "none"}, "notes_on_the_results": {"notes": ["Spin–orbit coupling doesn't change the gap in r²SCAN on this structure, and so is taken not to change HSE06's."]}, "run_times": {"this_property": ["HSE06 single point with band energies (16 atoms, 36 k-points, bands at 6 k-points): 67 s on 16 vCPUs (AMD EPYC).", "r²SCAN+SOC single point with band energies (16 atoms, 36 k-points, with a search for the band edges): 3.1 min on 16 vCPUs (AMD EPYC).", "Together these used 68 vCPU-minutes.", "Of these, the runs added for a study of the band edges with spin–orbit coupling used 50 vCPU-minutes."]}}